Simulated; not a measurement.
{"formula": "SrAg(SO4)2", "space_group": "P-1", "property": "relaxed structure and formation energy", "method": {"name": "r²SCAN", "program": "dft", "known_error": "On oxides and halides in our tests, it missed measured formation enthalpies by 0.07 eV per atom and volumes by 1% on average. Its competing phases and elements may have used one too. Put on one zero, their energies agreed within 0.13 meV per atom in nine of ten, but about one magnetic run in fifty ended in another state."}, "notes": ["A learned potential took the relaxation's first steps, and DFT finished it. No distortion of lower symmetry was looked for, except any that an order of spins or orbitals brings, so the crystal may be unstable against one.", "The hull is built from a list of measured and predicted phases of these elements, in the same method. Most of those were relaxed by a learned potential and then loosely by DFT, which in a few left the potential's cell as it was.", "In our tests the cohesive energies of 22 transition metals missed by 0.4 eV per atom on average, and a compound carries its elements' errors in proportion.", "A label such as O1 counts that element's sites, in the structure's order.", "Our list of phases has no other structure of this formula, so none was compared.", "Its gap is called direct or indirect in the zone of the magnetic cell, which is twice as large as the crystal's primitive cell and folds its bands.", "r²SCAN can choose the wrong magnetic order, or give one to a crystal that really has none."], "caution": "Some of these results are doubtful; see the notes after them.", "values": {"formation_energy_eV_per_atom": -1.682, "energy_above_hull_meV_per_atom": 36, "cohesive_energy_eV_per_atom": 4.46, "band_gap_eV": 0.8, "gap_is_direct": false, "least_direct_gap_eV": 0.87, "density_g_per_cm3": 4.24, "volume_Å3_per_atom": 12.64, "magnetic_order": "antiferromagnetic", "kind_of_order_is_decided_in_this_method": true, "net_moment_μB_per_formula_unit": 0.0, "dimensions_of_bonding": 3, "is_polar": false, "nearest_neighbours_Å": {"S–O": 1.46, "Ag–O": 2.19, "Sr–O": 2.69}, "neighbours": {"Ag": "6 O (2 at 2.19, 2 at 2.20 and 2 at 2.61 Å) [AgO₆ octahedron, uneven bonds, angles 84 to 96°]", "Sr": "12 O at 2.69 to 2.89 Å [SrO₁₂ cuboctahedron]", "S": "4 O at 1.46 to 1.50 Å", "O1 and O2": "1 S at 1.49 to 1.50 Å, 1 Ag at 2.19 to 2.20 Å (S–O–Ag 120 to 129°) and 1 Sr at 2.78 to 2.89 Å", "O3": "1 S at 1.48 Å and 3 Sr (1 at 2.82, 1 at 2.84 and 1 at 2.87 Å)", "O4": "1 S at 1.46 Å, 1 Ag at 2.61 Å and 1 Sr at 2.69 Å"}, "lowest_mixture_of_other_formulas": [{"formula": "AgSO4", "space_group": "C2/c", "share_of_atoms": 0.5, "formation_energy_eV_per_atom": -1.013, "structure_is_from": "the Materials Project"}, {"formula": "SrSO4", "space_group": "P2_1/c", "share_of_atoms": 0.5, "formation_energy_eV_per_atom": -2.424, "structure_is_by_analogy": true}], "energy_above_that_mixture_meV_per_atom": 36}, "structure": {"cell": {"a": 4.86, "b": 4.902, "c": 7.67, "alpha": 86.89, "beta": 72.55, "gamma": 61.07}, "sites": [["Ag", "1a", 0, 0, 0], ["Sr", "1g", 0, 0.5, 0.5], ["S", "2i", 0.4685, 0.7745, 0.2574], ["O", "2i", 0.1925, 0.262, 0.8062], ["O", "2i", 0.2379, 0.0548, 0.1863], ["O", "2i", 0.3502, 0.833, 0.4609], ["O", "2i", 0.4726, 0.4914, 0.2024]], "relaxed_in": "r²SCAN", "before_relaxation": {"source": "a calculated one from the Alexandria database", "space_group": "R-3", "cell": {"a": 4.99, "c": 22.118}, "sites": [["Ag", "3a", 0, 0, 0], ["Sr", "3b", 0, 0, 0.5], ["S", "6c", 0, 0, 0.2475], ["O", "6c", 0, 0, 0.1799], ["O", "18f", 0.0261, 0.2962, 0.2687]]}}, "notes_on_the_results": {"notes": ["The crystal's relaxation began in space group R-3 with 12 atoms in the primitive cell, and didn't keep that symmetry.", "Through its 6 O, Ag shares corners with 6 Sr and 6 S. Through its 12 O, Sr shares edges with 6 Sr and 6 S, and corners with 6 Ag. Through its 4 O, S shares edges with 3 Sr, and corners with 3 Ag.", "The formation energy is relative to fcc Ag, fcc Sr (ferromagnetic in r²SCAN, unlike the real metal; the moments lower that metal by about 8 meV per Sr atom), orthorhombic S₈ and O₂ molecules.", "The SrSO₄ in the mixture lies 2 meV per atom below a measured form, which is in space group Pnma (COD 9004483).", "The starting structure's symmetry leaves electrons in a partly filled degenerate level, so strains that split it were tried too, and led to this state.", "Without a U, the gap in r²SCAN of a compound with moments on an open d shell can be several times too narrow."]}, "run_times": {"relaxation_and_ground_state": ["The learned potential PET-MAD, first guess at the structure, which DFT may not use (12 atoms): 12 s on 4 vCPUs (AMD EPYC).", "r²SCAN single point, 3 runs (12 atoms): from 9 s (81 k-points, spin-polarised) to 14 s (196 k-points, spin-polarised, light settings) on 4 vCPUs (AMD EPYC), summing to 32 s.", "r²SCAN single point, 20 runs (spin-polarised): from 7 s (12 atoms, 256 k-points, light settings) to 30 s (48 atoms, 64 k-points, light settings) on 16 vCPUs (AMD EPYC), summing to 4.6 min.", "r²SCAN relaxation, 2 runs (12 atoms, 256 k-points, spin-polarised): 12 s (4 steps) and 65 s (13 steps) on 16 vCPUs (AMD EPYC).", "r²SCAN single point with band energies, 2 runs (24 atoms, 144 k-points, spin-polarised): 33 s (bands at 67 k-points) and 51 s (bands at 249 k-points) on 16 vCPUs (AMD EPYC).", "Together these used 2.0 vCPU-hours."]}}